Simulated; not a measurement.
{"formula": "TiC", "space_group": "Fm-3m", "property": "the elastic constants, and the bulk, shear and Young's moduli", "method": {"name": "small strains, starting from the crystal as relaxed in rev-vdW-DF2", "program": "VASP 6.6.1", "run_in": "rev-vdW-DF2", "as_run": ["VASP strained the relaxed crystal, in rev-vdW-DF2."], "in_general": "The cell is strained slightly along each independent direction, its atoms are relaxed, and the elastic constants are read from the stresses, in the ground state's own method and magnetic order. The moduli are Hill's means for a dense polycrystal at 0 K. They say how a perfect crystal gives at first, and nothing of when it yields or breaks. Our DFT code, VASP or ABINIT gives the forces and stresses, and our own scripts fit the constants to them. Outside our DFT code they also relax the atoms, and they correct VASP's stress for its cutoff."}, "notes": ["VASP strained the relaxed crystal, in rev-vdW-DF2."], "structure": {"cell": {"a": 4.317}, "sites": [["Ti", "4a", 0, 0, 0], ["C", "4b", 0.5, 0.5, 0.5]], "relaxed_in": "rev-vdW-DF2", "starting_structure": "a measured one from the Crystallography Open Database"}, "values": {"bulk_modulus_in_GPa": 259, "shear_modulus_in_GPa": 186, "Young's_modulus_in_GPa": 450}, "notes_on_the_results": {"notes": ["Elastic constants in GPa (atoms relaxed under strains of about 2%): C₁₁ = 540, C₁₂ = 118, C₄₄ = 171.", "A polycrystal, by Hill's mean: bulk modulus 259 GPa, shear modulus 186 GPa, Young's modulus 450 GPa, Poisson's ratio 0.21."]}, "run_times": {"this_calculation": ["The learned potential PET-OMat, finite-difference Hessian to precondition DFT's relaxation, 2 runs (2 atoms): 1 s each on 4 vCPUs (AMD EPYC).", "VASP, rev-vdW-DF2 relaxation in a fixed cell for the elastic constants, 2 runs (2 atoms, 27×27×27 k-mesh, 1 step): 1.9 min each on 16 vCPUs (AMD EPYC).", "Together these used 60 vCPU-minutes."]}}